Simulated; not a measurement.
{"formula": "SiC", "crystal": "4H-SiC", "space_group": "P6_3mc", "property": "how much a point defect lowers the lattice thermal conductivity", "of": {"defect": "Hf on Si's site", "site": "2a (0, 0, 0)", "charge": 0, "unpaired_electrons": 0, "guest's_distance_from_that_site_in_r²SCAN_Å": 0.06, "masses_amu": {"Hf": 178.5, "Si": 28.1}, "1e20_per_cm3_as_percent_of_the_atoms": 0.1}, "series": ["Defects on Si's site in 4H-SiC, at a charge of 0, as scatterers of heat", "Hf on Si's site in 4H-SiC, at each charge, as a scatterer of heat", "Hf on Si's site in different crystals, at a charge of 0, as a scatterer of heat"], "method": {"programs": "VASP 6.6.1 for the forces, phono3py 4.13 for three-phonon scattering and the Boltzmann equation, FourPhonon 1.3 for four-phonon scattering, and our own scripts for the sum over the three lowest branches, isotope scattering (by Tamura's formula), relaxations, force constants and T-matrix", "steps": ["The defect's spin and starting structure were taken from a separate search of ours in VASP, among several structures. By that search's energies in r²SCAN, set against HSE06's band edges, this is its stable charge for Fermi levels from 0 to 3.14 eV above the valence-band top, in a gap of 3.14 eV.", "It was relaxed in r²SCAN in supercells of 72 and 256 sites, and from r²SCAN's structure in HSE06 and in PBEsol in 72, each at that method's own lattice constants. Since one k-point can distort a defect in the small supercell, r²SCAN relaxed it there with 3 symmetric ones, and the force that one alone then leaves was taken out of the other two methods' relaxations. Its distances and stretching constants are given for the large supercell in r²SCAN, and for the small one in the other two.", "In each of those, force constants were calculated for the guest and its first neighbours, and for any far-moved or spin-bearing atoms and their neighbours, by moves of ±0.02 Å, with symmetry used for equivalent atoms. In r²SCAN's small supercell that was done for the nearest 18 atoms, out to about the second neighbours, and every method takes the outer ones' part from there. HSE06 and PBEsol take the change from the small supercell to the large one from r²SCAN. Further out, to about 8 Å, the change in the force constants comes from the defect's strain and the pure crystal's third-order constants.", "Each phonon's rate of scattering is the T-matrix's, which holds to all orders for one defect in an endless crystal (after Mingo and others, 2010). It's averaged over the defect's orientations, multiplied by the concentration, and added to the phonon's other rates. A rate that is given for a frequency is a weighted mean over the phonons within about 12% of it, each scaled to it as the fourth power (or within about 20% and as the square, for the pure crystal's). So near a sharp resonance it can be far from the rate at that very frequency. Mass and bonds interfere, so their separate parts don't add up to the whole. A resonance here is a frequency at which one scattering channel's phase shift rises through an odd multiple of π/2, where that channel scatters as strongly as it can. It may be sharp or very broad, and is counted only if the shift goes on by at least 0.1π before it falls back. The shifts are found with the crystal's spectrum smoothed over about 0.2% of its highest frequency, so a resonance that needs a sharper feature of that spectrum, such as a flat band's edge, isn't counted. In 200 tests on coarser grids of frequencies and wavevectors, 96% gave the same result within 3%. In the others the lowest resonance moved by up to 60%, or was found on only one grid.", "The pure crystal was relaxed in each method, at 0 K and with no thermal expansion. HSE06's was relaxed in r²SCAN with the hybrid's change in the forces and stress added, as found in a supercell of 72 atoms.", "Its harmonic force constants come from moving each atom by ±0.02 Å, in r²SCAN in a supercell of 256 atoms. HSE06's and PBEsol's are those, plus the method's own difference from r²SCAN in 72 atoms. Each supercell has one k-point, away from Γ, and a cutoff of 420 eV. The dipoles' long-range part has VASP's Born charges in PBEsol, and the electronic permittivity in r²SCAN from our DFT code. It's multiplied by 1.02 in HSE06 and 0.92 in PBEsol, as fitted to their distant force constants.", "Its third- and fourth-order constants were fitted to the forces in small, randomly shaken supercells, in r²SCAN and in PBEsol. HSE06 has no fit of its own. It takes r²SCAN's, with the third order multiplied by 1.03, the ratio of the two methods' cubic forces in one shaken supercell.", "The conductivity is the lattice's alone, with three-phonon, four-phonon and natural isotope scattering, and is a mean over directions unless one is named. Relaxation times were summed over a mesh of 3,703 wavevectors, except in the three lowest branches, which our own script summed over 6,000 distinct ones that crowd towards Γ. There the three- and four-phonon rates are interpolated, with the three-phonon ones near Γ calculated on meshes two and four times as fine. For longer waves than were calculated, both are taken to fall as the square of the frequency. What the full solution of the Boltzmann equation adds to the relaxation times' result was taken from a mesh of 1,125 wavevectors, and the tunnelling between branches was added."], "known_error": "This method missed our pass mark against measurements at 300 K. For 11 impurities that give few free carriers, r²SCAN's added thermal resistivity is typically off by a factor of 1.6, either way, where the mark was 1.5. The worst three are off by 2.5 to 3, and the conductivity itself typically by 22%. Of 21 pairs of their samples that differ clearly, 15 are in the right order. A twelfth impurity gave no result. The change in the force constants is cut off beyond the nearest atoms, in every method alike. Against r²SCAN's own forces for a frozen sound wave, on ten dopants, that put the bonds' part of the scattering off by about 10% in the middle of the acoustic band, and by a typical factor of 1.5 (2.7 at worst) at the lowest frequencies tested, either way. Against published calculations of 12 defects, r²SCAN's added resistivity is within 40% for nine. For three shallow dopants it's about two to four times smaller than theirs, which we haven't explained."}, "results": {"r²SCAN": {"mean_conductivity_at_300_K_W_per_m_K": {"pure": 412, "1e17 per cm³": 406, "1e18 per cm³": 371, "1e19 per cm³": 276, "1e20 per cm³": 125, "1e21 per cm³": 33.5}, "defects_per_cm3_that_lower_it_by": {"a tenth": 1e+18, "half": 3e+19}, "with_1e20_defects_per_cm3": {"fall_at_300_K_percent": 70, "added_thermal_resistivity_at_300_K_m_K_per_kW": 5.6, "conductivity_at_300_K_with_part_of_the_scattering_W_per_m_K": {"the change of mass alone": 133, "the change of the bonds alone": 233}, "other_conductivities_W_per_m_K": {"across c, at 300 K": {"pure": 438, "with_defects": 131}, "along c, at 300 K": {"pure": 360, "with_defects": 113}, "at 200 K": {"pure": 898, "with_defects": 167}, "at 400 K": {"pure": 260, "with_defects": 102}, "at 600 K": {"pure": 150, "with_defects": 76.0}, "with boundaries that limit free paths to 20 nm, at 300 K": {"pure": 32.1, "with_defects": 25.7}, "with boundaries that limit free paths to 100 nm, at 300 K": {"pure": 93.8, "with_defects": 53.8}, "with boundaries that limit free paths to 1000 nm, at 300 K": {"pure": 233, "with_defects": 80.5}}, "below_which_half_of_the_heat_is_carried_by_relaxation_times_at_300_K": {"frequency_THz": {"pure": 5.1}, "free_path_nm": {"pure": 700}}, "mean_scattering_rates_of_phonons_at_300_K_per_ns": {"2 THz": {"by_the_defects": 5.2, "by_their_mass_alone": 3.2, "by_their_bonds_alone": 0.27, "in_the_pure_crystal": 1.9}, "3 THz": {"by_the_defects": 270, "by_their_mass_alone": 36, "by_their_bonds_alone": 1.5, "in_the_pure_crystal": 6.6}, "4 THz": {"by_the_defects": 540, "by_their_mass_alone": 520, "by_their_bonds_alone": 5.8, "in_the_pure_crystal": 6.6}, "6 THz": {"by_the_defects": 83, "by_their_mass_alone": 140, "by_their_bonds_alone": 76, "in_the_pure_crystal": 22}, "8 THz": {"by_the_defects": 77, "by_their_mass_alone": 63, "by_their_bonds_alone": 130, "in_the_pure_crystal": 30}, "12 THz": {"by_the_defects": 75, "by_their_mass_alone": 67, "by_their_bonds_alone": 35, "in_the_pure_crystal": 100}}}, "lowest_resonance": {"frequency_THz": 3.3}, "the_guest's_neighbours": [{"to": "3 C", "distance_Å": 2.09, "stretching_constant_eV_per_Å2": 15.3}, {"to": "1 C", "distance_Å": 2.11, "stretching_constant_eV_per_Å2": 13.6}], "Si's_neighbours_in_the_pure_crystal": [{"to": "4 C", "distance_Å": 1.88, "stretching_constant_eV_per_Å2": 10.2}], "principal_stiffnesses_against_moving_that_atom_alone_eV_per_Å2": {"Hf": [24.8, 30.1, 30.1], "Si in the pure crystal": [25.7, 26.7, 26.7]}}, "HSE06": {"mean_conductivity_at_300_K_W_per_m_K": {"pure": 454, "1e17 per cm³": 446, "1e18 per cm³": 406, "1e19 per cm³": 296, "1e20 per cm³": 130, "1e21 per cm³": 34.5}, "defects_per_cm3_that_lower_it_by": {"a tenth": 9.4e+17, "half": 2.6e+19}, "with_1e20_defects_per_cm3": {"fall_at_300_K_percent": 71, "added_thermal_resistivity_at_300_K_m_K_per_kW": 5.5, "conductivity_at_300_K_with_part_of_the_scattering_W_per_m_K": {"the change of mass alone": 139, "the change of the bonds alone": 241}, "other_conductivities_W_per_m_K": {"across c, at 300 K": {"pure": 482, "with_defects": 136}, "along c, at 300 K": {"pure": 396, "with_defects": 117}, "at 200 K": {"pure": 973, "with_defects": 171}, "at 400 K": {"pure": 287, "with_defects": 107}, "at 600 K": {"pure": 165, "with_defects": 80.5}, "with boundaries that limit free paths to 20 nm, at 300 K": {"pure": 33.0, "with_defects": 26.4}, "with boundaries that limit free paths to 100 nm, at 300 K": {"pure": 98.2, "with_defects": 55.8}, "with boundaries that limit free paths to 1000 nm, at 300 K": {"pure": 251, "with_defects": 83.7}}, "below_which_half_of_the_heat_is_carried_by_relaxation_times_at_300_K": {"frequency_THz": {"pure": 5.1}, "free_path_nm": {"pure": 820}}, "mean_scattering_rates_of_phonons_at_300_K_per_ns": {"2 THz": {"by_the_defects": 5.6, "by_their_mass_alone": 3.2, "by_their_bonds_alone": 0.3, "in_the_pure_crystal": 1.8}, "3 THz": {"by_the_defects": 350, "by_their_mass_alone": 36, "by_their_bonds_alone": 1.7, "in_the_pure_crystal": 6.0}, "4 THz": {"by_the_defects": 460, "by_their_mass_alone": 510, "by_their_bonds_alone": 6.8, "in_the_pure_crystal": 5.9}, "6 THz": {"by_the_defects": 80, "by_their_mass_alone": 140, "by_their_bonds_alone": 97, "in_the_pure_crystal": 20}, "8 THz": {"by_the_defects": 78, "by_their_mass_alone": 63, "by_their_bonds_alone": 130, "in_the_pure_crystal": 30}, "12 THz": {"by_the_defects": 76, "by_their_mass_alone": 68, "by_their_bonds_alone": 35, "in_the_pure_crystal": 91}}}, "lowest_resonance": {"frequency_THz": 3.2}, "the_guest's_neighbours": [{"to": "3 C", "distance_Å": 2.07, "stretching_constant_eV_per_Å2": 16.2}, {"to": "1 C", "distance_Å": 2.11, "stretching_constant_eV_per_Å2": 13.9}], "Si's_neighbours_in_the_pure_crystal": [{"to": "4 C", "distance_Å": 1.88, "stretching_constant_eV_per_Å2": 10.7}], "principal_stiffnesses_against_moving_that_atom_alone_eV_per_Å2": {"Hf": [24.9, 30.4, 30.4], "Si in the pure crystal": [26.3, 27.4, 27.4]}}, "PBEsol": {"mean_conductivity_at_300_K_W_per_m_K": {"pure": 415, "1e17 per cm³": 407, "1e18 per cm³": 370, "1e19 per cm³": 270, "1e20 per cm³": 121, "1e21 per cm³": 32.6}, "defects_per_cm3_that_lower_it_by": {"a tenth": 9e+17, "half": 2.7e+19}, "with_1e20_defects_per_cm3": {"fall_at_300_K_percent": 71, "added_thermal_resistivity_at_300_K_m_K_per_kW": 5.9, "conductivity_at_300_K_with_part_of_the_scattering_W_per_m_K": {"the change of mass alone": 129, "the change of the bonds alone": 223}, "other_conductivities_W_per_m_K": {"across c, at 300 K": {"pure": 440, "with_defects": 126}, "along c, at 300 K": {"pure": 363, "with_defects": 109}, "at 200 K": {"pure": 888, "with_defects": 159}, "at 400 K": {"pure": 262, "with_defects": 98.7}, "at 600 K": {"pure": 151, "with_defects": 73.5}, "with boundaries that limit free paths to 20 nm, at 300 K": {"pure": 31.6, "with_defects": 25.2}, "with boundaries that limit free paths to 100 nm, at 300 K": {"pure": 92.0, "with_defects": 52.6}, "with boundaries that limit free paths to 1000 nm, at 300 K": {"pure": 230, "with_defects": 78.3}}, "below_which_half_of_the_heat_is_carried_by_relaxation_times_at_300_K": {"frequency_THz": {"pure": 4.9}, "free_path_nm": {"pure": 850}}, "mean_scattering_rates_of_phonons_at_300_K_per_ns": {"2 THz": {"by_the_defects": 7.0, "by_their_mass_alone": 3.8, "by_their_bonds_alone": 0.35, "in_the_pure_crystal": 2.2}, "3 THz": {"by_the_defects": 490, "by_their_mass_alone": 49, "by_their_bonds_alone": 2.0, "in_the_pure_crystal": 6.0}, "4 THz": {"by_the_defects": 290, "by_their_mass_alone": 650, "by_their_bonds_alone": 8.1, "in_the_pure_crystal": 5.8}, "6 THz": {"by_the_defects": 74, "by_their_mass_alone": 110, "by_their_bonds_alone": 120, "in_the_pure_crystal": 23}, "8 THz": {"by_the_defects": 78, "by_their_mass_alone": 59, "by_their_bonds_alone": 100, "in_the_pure_crystal": 35}, "12 THz": {"by_the_defects": 75, "by_their_mass_alone": 68, "by_their_bonds_alone": 31, "in_the_pure_crystal": 100}}}, "lowest_resonance": {"frequency_THz": 3.1}, "the_guest's_neighbours": [{"to": "3 C", "distance_Å": 2.08, "stretching_constant_eV_per_Å2": 15.5}, {"to": "1 C", "distance_Å": 2.11, "stretching_constant_eV_per_Å2": 13.5}], "Si's_neighbours_in_the_pure_crystal": [{"to": "4 C", "distance_Å": 1.89, "stretching_constant_eV_per_Å2": 10.3}], "principal_stiffnesses_against_moving_that_atom_alone_eV_per_Å2": {"Hf": [23.8, 28.7, 28.7], "Si in the pure crystal": [24.6, 25.6, 25.6]}}}, "agreement": "At 300 K, 1e20 of these defects per cm³ lower the mean conductivity by 70% in r²SCAN, 71% in HSE06 and 71% in PBEsol. So the methods agree closely on the added resistivity, whose largest value is 1.07 times the smallest. Beside that of the Si that it replaces, the guest's mean stiffness is 7% higher in r²SCAN, 6% higher in HSE06 and 7% higher in PBEsol. In every method the change of mass alone scatters more than that of the bonds. The lowest resonance is at 3.3 THz in r²SCAN, 3.2 THz in HSE06 and 3.1 THz in PBEsol.", "structure": {"host": {"cell_in_Å": {"r²SCAN": {"a": 3.076, "c": 10.071}, "HSE06": {"a": 3.069, "c": 10.048}, "PBEsol": {"a": 3.079, "c": 10.08}}, "sites_in_r²SCAN": [["Si", "2a", 0.0, 0.0, 0.0], ["Si", "2b", 0.3333, 0.6667, 0.25], ["C", "2a", 0.0, 0.0, 0.1874], ["C", "2b", 0.3333, 0.6667, 0.4381]], "starting_structure": "a calculated one from the Alexandria database"}, "the_guest's_place_in_r²SCAN_as_fractions_of_the_cell": [0.002, 0.001, 0.994], "nearby_atoms_in_r²SCAN_in_Å_from_the_guest_with_x_along_a_and_y_in_the_plane_of_a_and_b": [["Hf", 0.0, 0.0, 0.0], ["C", 1.72, 0.99, -0.64], ["C", -1.73, 0.98, -0.64], ["C", -0.01, -1.99, -0.64], ["C", 0.0, 0.0, 2.11], ["C", 0.0, 0.0, -3.04], ["Si", 1.58, 0.91, -2.48], ["Si", -1.59, 0.91, -2.48], ["Si", -0.01, -1.83, -2.48], ["Si", -1.57, 2.69, 0.06], ["Si", 1.55, -2.71, 0.06], ["Si", 3.12, 0.0, 0.06], ["Si", 1.56, 2.69, 0.06], ["Si", -3.12, 0.0, 0.06], ["Si", -1.56, -2.71, 0.06], ["Si", 0.0, 1.78, 2.61], ["Si", 1.54, -0.9, 2.61], ["Si", -1.55, -0.9, 2.61]]}, "notes": {"on all the methods": ["These values are for this defect alone, spread at random, with no clusters or precipitates. The higher concentrations may be far more than the crystal can dissolve.", "Spin–orbit coupling is left out.", "In r²SCAN, the added resistivity at 1e20 per cm³ changes by 4.5% without the finest mesh of wavevectors, by relaxation times, and by 1.8% if the second neighbours' own force constants come from the strain alone.", "In the small supercell, one k-point leaves a force of up to 0.27 eV/Å in r²SCAN on the structure that was relaxed with several. So the defect feels its periodic images strongly there, and the other methods' differences from r²SCAN are less sure.", "The pure crystal's own force constants and scattering rates were calculated once beforehand, in 392 core-hours, which the runs below leave out."]}, "run_times": ["r²SCAN relaxation in VASP, 2 runs (72 to 256 atoms): 313 to 794 s each on 32 vCPUs (AMD EPYC, Intel Xeon).", "r²SCAN relaxation in VASP (72 atoms): 53 s on 16 vCPUs (AMD EPYC).", "r²SCAN force constants in VASP (72 atoms): 1,320 s on 16 vCPUs (AMD EPYC).", "the change in the force constants, and the supercell's stability, 4 runs: 2 s each on 4 vCPUs (AMD EPYC).", "r²SCAN force constants in VASP, 3 runs (256 atoms): 1,056 to 1,884 s each on 32 vCPUs (AMD EPYC, Intel Xeon).", "the T-matrix, and the Boltzmann equation in phono3py, 3 runs: 263 to 301 s each on 16 vCPUs (AMD EPYC).", "the scattering's phase shifts, for any resonances, 3 runs: 78 to 89 s each on 16 vCPUs (Intel Xeon).", "HSE06 relaxation in VASP (72 atoms): 187 s on 16 vCPUs (Intel Xeon).", "HSE06 force constants in VASP (72 atoms): 2,524 s on 16 vCPUs (AMD EPYC).", "PBEsol relaxation in VASP (72 atoms): 67 s on 16 vCPUs (AMD EPYC).", "PBEsol force constants in VASP (72 atoms): 346 s on 16 vCPUs (AMD EPYC)."]}